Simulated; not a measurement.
{"formula": "Mg3Pd3Ga8", "space_group": "Immm", "property": "electric field gradients and quadrupole couplings", "method": {"name": "r²SCAN", "program": "our DFT code", "known_error": "In our tests on 74 crystals, 83 quadrupole couplings of various elements lay typically 10% from the measured ones, and within 25% four times in five, though small ones can be far off."}, "notes": ["The gradients are for atoms at rest. Vzz is the tensor's principal value of largest size. A coupling is the size of eQVzz/h, for the isotope's tabulated quadrupole moment Q (Stone, IAEA, INDC(NDS)-0833, 2021). A site's number counts its element's sites in the structure's order."], "caution": "Some of these results are doubtful; see the notes after them.", "values": {"sites": {"Mg1": {"Vzz_1e21_V_per_m2": -1.12, "asymmetry": 0.8, "isotope": "25Mg", "quadrupole_coupling_size_MHz": 5.41, "highest_NQR_line_MHz": 1.48}, "Mg2": {"Vzz_1e21_V_per_m2": -0.78, "asymmetry": 0.19, "isotope": "25Mg", "quadrupole_coupling_size_MHz": 3.76, "highest_NQR_line_MHz": 1.12}, "Pd1": {"Vzz_1e21_V_per_m2": 3.41, "asymmetry": 0.41, "isotope": "105Pd", "quadrupole_coupling_size_MHz": 54.5, "highest_NQR_line_MHz": 15.8}, "Pd2": {"Vzz_1e21_V_per_m2": -2.35, "asymmetry": 0.96, "isotope": "105Pd", "quadrupole_coupling_size_MHz": 37.5, "highest_NQR_line_MHz": 9.99}, "Ga1": {"Vzz_1e21_V_per_m2": 2.93, "asymmetry": 0.69, "Vzz_axis": "at 76° to its shortest bond (to Pd)", "isotope": "69Ga", "quadrupole_coupling_size_MHz": 12.1, "highest_NQR_line_MHz": 6.52}, "Ga2": {"Vzz_1e21_V_per_m2": -5.52, "asymmetry": 0.14, "Vzz_axis": "towards a neighbouring Pd", "isotope": "69Ga", "quadrupole_coupling_size_MHz": 22.8, "highest_NQR_line_MHz": 11.4}}}, "structure": {"cell": {"a": 4.116, "b": 9.439, "c": 12.616}, "sites": [["Mg", "2a", 0, 0, 0], ["Mg", "4i", 0, 0, 0.354], ["Pd", "2d", 0.5, 0, 0.5], ["Pd", "4h", 0, 0.2523, 0.5], ["Ga", "8l", 0, 0.2817, 0.1206], ["Ga", "8l", 0, 0.368, 0.3151]], "relaxed_in": "r²SCAN", "starting_structure": "a calculated one from the Alexandria database"}, "ground_state": {"method": "r²SCAN", "program": "our DFT code", "energy_above_hull_meV_per_atom": 60, "magnetic_order": "none"}, "notes_on_the_results": {"notes": ["At Ga1, a coarser mesh of k-points changes the gradient by 11%.", "At Ga2, a coarser mesh of k-points changes the gradient by 6%.", "By Löwdin's projections, Ga1's p orbital along the axis of Vzz holds 0.83 electrons, and the two across it 0.84 each on average; Ga2's p orbital along the axis of Vzz holds 0.85 electrons, and the two across it 0.73 each on average. These counts move charge from anions to cations, so they compare only between sites with like neighbours, and to about 0.03 electron. In our tests an imbalance of under 0.2 electron followed the gradient poorly.", "The gradient at Pd1 and Pd2 is what is left of large parts that cancel. In our repeats of gradients over 0.3 × 10²¹ V/m² that passed our other checks, our DFT code's and VASP's sizes differed by over a quarter at 3 of 36 sites of Pd and 12 of 55 of Pt.", "At Mg1, Mg2, Pd1 and Pd2, a coarser mesh of k-points may change the gradient by up to a quarter, or by 0.04 × 10²¹ V/m² where it is small.", "Where the asymmetry is near 1, Vzz's sign and axis say little."]}, "run_times": {"this_property": ["Our DFT code, r²SCAN single point with electric field gradients, 2 runs (14 atoms): 11 s (400 k-points) and 12 s (768 k-points) on 16 vCPUs (AMD EPYC).", "Our DFT code, r²SCAN single point (14 atoms, 400 k-points): 11 s on 16 vCPUs (AMD EPYC).", "Together these used 9.1 vCPU-minutes."]}}